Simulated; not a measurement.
{"formula": "RhPt7Bi2Sb2", "space_group": "I4/mmm", "property": "magnetic ground state among collinear orders", "method": {"name": "r²SCAN", "program": "dft", "known_error": "On metals with no moment on V to Ni or in an f shell in our tests, it told rightly whether a magnet has a net moment or is an antiferromagnet in 4 of 7, gave moments to 7 of 18 that have no magnetic order, and made weak magnets' moments several times too large. Its competing phases and elements may have used any of our builds. Put on one zero, their energies agreed within 0.13 meV per atom in nine of ten, but about one magnetic run in fifty ended in another state."}, "notes": ["The moments are spins alone, and a site's is that within a sphere whose radius is about 0.4 of its atom's shortest bond.", "A label such as Pt1 counts that element's sites, in the structure's order.", "The values with spin–orbit coupling rest on a further run, with no atom moved and the spins started along c. All the others leave it out.", "The magnetic orders were compared without spin–orbit coupling, which is strong on Rh, and can change which is lowest.", "r²SCAN can give a metal moments that are too large, or that the real one lacks, and can choose the wrong order."], "caution": "Some of these results are doubtful; see the notes after them.", "values": {"magnetic_order": "antiferromagnetic", "kind_of_order_is_decided_in_this_method": true, "net_moment_μB_per_formula_unit": 0.0, "site_moments_μB": {"Rh": [1.12, -1.12], "Pt1": [0.19, -0.19], "Pt3": [0.17, -0.17]}, "with_spin_orbit": {"sizes_of_spin_moments_μB": {"Rh": 1.03, "Pt": {"from": 0.0, "to": 0.19}}}, "without_it_on_the_same_k_points": {"sizes_of_spin_moments_μB": {"Rh": 1.19, "Pt": {"from": 0.0, "to": 0.24}}}, "list_of_orders": [{"order": "the ground state's order (spins opposed in none of the Rh–Rh pairs at 3.98 Å and all at 16.05 Å)", "energy_meV_per_magnetic_atom": -4.3}, {"order": "parallel spins", "energy_meV_per_magnetic_atom": 0}, {"order": "spins opposed in all of the Rh–Rh pairs at 3.98 Å and half at 16.05 Å", "energy_meV_per_magnetic_atom": 6.0}, {"order": "spins opposed in 1/4 of the Rh–Rh pairs at 3.98 Å and 1/4 at 16.05 Å", "energy_meV_per_magnetic_atom": 14.0}]}, "structure": {"cell": {"a": 3.976, "c": 31.609}, "sites": [["Rh", "2a", 0, 0, 0], ["Pt", "2b", 0, 0, 0.5], ["Pt", "4e", 0, 0, 0.301], ["Pt", "8g", 0, 0.5, 0.0622], ["Bi", "4e", 0, 0, 0.213], ["Sb", "4e", 0, 0, 0.3833]], "relaxed_in": "r²SCAN", "starting_structure": "a calculated one from the Alexandria database"}, "ground_state": {"method": "r²SCAN", "program": "dft", "energy_above_hull_meV_per_atom": 46}, "notes_on_the_results": {"notes": ["By their coarse meshes of k-points, the list's energies can be several meV off.", "Spins are parallel out to 15.90 Å, and opposed in all of the Rh–Rh pairs at 16.05 Å and in none at 16.39 Å. The spins form alternating (001) layers, 15.8 Å apart.", "This is the lowest state found from six collinear starts. The list's distances and energies, per Rh, are from rougher runs with fewer k-points, on the structure relaxed from parallel spins. With the full k-points, and relaxed only where that promised a gain, this state lies 4.9 meV per Rh below parallel spins. Relaxing this order promised next to no gain, so its structure is the one to which the parallel start relaxed. The list leaves out further states, from +25 up."]}}